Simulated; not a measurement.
{"formula": "C6H7N5O4S", "space_group": "P-1", "property": "band gap", "method": {"name": "HSE06, without phonons or spin–orbit coupling, but for the values that name the coupling", "program": "dft", "known_error": "In our tests on crystals of molecules or rare-gas atoms, HSE06's gap was 2 to 4.6 eV narrower than our G₀W₀'s and 3.8 narrower than one measured band gap, though 0.3 above one edge of absorption."}, "notes": ["Coordinates of k are in the reciprocal axes of the conventional cell."], "values": {"band_gap_eV": 4.43, "gap_type": "direct", "valence_top_at": "zone-boundary point k = (0.5, 0.5, 0.5)", "conduction_bottom_at": "zone-boundary point k = (0.5, 0.5, 0.5)", "least_direct_gap_eV": 4.43, "band_gap_with_spin_orbit_eV": 4.43}, "structure": {"cell": {"a": 6.393, "b": 7.524, "c": 10.047, "alpha": 77.11, "beta": 75.08, "gamma": 77.94}, "sites": [["C", "2i", 0.2113, 0.2478, 0.3222], ["C", "2i", 0.2122, 0.1471, 0.2234], ["C", "2i", 0.2291, 0.2347, 0.0839], ["C", "2i", 0.2377, 0.5175, 0.1513], ["C", "2i", 0.2401, 0.4236, 0.0478], ["C", "2i", 0.2394, 0.1268, 0.9787], ["H", "2i", 0.2007, 0.1885, 0.4313], ["H", "2i", 0.2004, 0.0017, 0.2558], ["H", "2i", 0.2263, 0.5045, 0.3572], ["H", "2i", 0.2466, 0.6635, 0.1324], ["H", "2i", 0.2525, 0.4963, 0.9407], ["H", "2i", 0.2679, 0.0382, 0.691], ["H", "2i", 0.3333, 0.4661, 0.6349], ["O", "2i", 0.203, 0.7029, 0.4274], ["O", "2i", 0.2527, 0.9142, 0.5633], ["O", "2i", 0.2863, 0.5917, 0.6601], ["O", "2i", 0.4337, 0.2953, 0.5404], ["N", "2i", 0.2256, 0.4278, 0.2836], ["N", "2i", 0.2463, 0.9416, 0.0075], ["N", "2i", 0.2463, 0.1945, 0.8435], ["N", "2i", 0.2563, 0.8916, 0.8891], ["N", "2i", 0.2559, 0.0443, 0.7944], ["S", "2i", 0.3295, 0.737, 0.5189]], "relaxed_in": "r²SCAN+rVV10", "starting_structure": "a measured one from the Crystallography Open Database"}, "ground_state": {"method": "r²SCAN+rVV10", "program": "dft", "energy_above_hull_meV_per_atom": 238, "band_gap_eV": 3.27, "magnetic_order": "none"}, "notes_on_the_results": {"notes": ["The conduction bands are as low at a point near k = (0.36, −0.39, 0.3), to within 0.01 eV.", "Spin–orbit coupling doesn't change the gap in r²SCAN on this structure, and so is taken not to change HSE06's.", "The remaining notes are on the crystal's structure and ground state.", "Its volume ends 6% smaller than in the measured structure from which it began. The calculation leaves out thermal and zero-point expansion."]}, "run_times": {"this_property": ["HSE06 single point with band energies (46 atoms, 18 k-points, bands at 7 k-points): 41 s on 16 vCPUs (Intel Xeon).", "r²SCAN single point (46 atoms, 24 k-points): 14 s on 4 vCPUs (AMD EPYC 9R45).", "r²SCAN single point (46 atoms, 90 k-points): 15 s on 16 vCPUs (AMD EPYC).", "r²SCAN single point with band energies, 2 runs (46 atoms, 24 k-points): 16 s (bands at 69 k-points) and 18 s (bands at 31 k-points) on 16 vCPUs (AMD EPYC).", "r²SCAN+SOC single point with band energies (46 atoms, 24 k-points, with a search for the band edges over many further k-points): 22 s on 16 vCPUs (AMD EPYC).", "Together these used 31 vCPU-minutes.", "Of these, the runs added for a study of the band edges with spin–orbit coupling (methods run: r²SCAN, r²SCAN+SOC) used 20 vCPU-minutes.", "A calculation may also rest on runs that weren't added for it."]}}